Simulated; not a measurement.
{"formula": "V6CoGa", "space_group": "Pm-3", "property": "surface energy and work function", "of": {"face": "(1 1 0)", "termination": "half a plane of V, with 2 V at 0.83 Å and CoGa at 1.66 Å beneath it as cut"}, "method": {"name": "r²SCAN on a slab", "program": "dft", "known_error": "In our r²SCAN tests, work functions were 0.2 eV too low on average and up to 0.7 (37 faces of 16 crystals), and five elements' mean surface energies within 21% of measurement; compounds' are untested."}, "notes": ["The slab has no spin, so any moment that Co would take up at the face is left out.", "The surface stress is rough: in our test on one face of a metal, it went from 0.8 to 1.9 N/m with the mesh and the thickness.", "The cut leaves half of one plane on each side, and a face that ends in a whole plane can have very different values.", "The cut breaks 45.2 V–V (2.27 to 2.87 Å), 12.9 V–Co (2.60 Å) and 12.9 V–Ga (2.63 Å) bonds per nm², for the two new faces together.", "The slab is bare and stoichiometric. A learned potential (PET-OMat) chose its cut and starting positions, from which r²SCAN relaxed it. A reconstruction may have been missed, and no other thickness was tried.", "The remaining notes are on the crystal's structure and ground state.", "r²SCAN puts the magnetic metals Cr, Fe and Co too low in energy beside many of their compounds, so one that has been made can seem unstable, most of all where that element is among its competing phases."], "structure": {"cell": {"a": 4.681}, "sites": [["V", "6f", 0.2428, 0, 0.5], ["Co", "1a", 0, 0, 0], ["Ga", "1b", 0.5, 0.5, 0.5]], "relaxed_in": "r²SCAN", "starting_structure": "a calculated one from the Open Quantum Materials Database", "slab": {"atoms": 64, "thickness_A": 13.2, "surface_cell": {"a": 4.68, "b": 13.24, "gamma": 90.0}}}, "values": {"surface_energy_J_per_m2": 2.98, "work_function_eV": 4.12, "tensile_surface_stress_averaged_over_directions_N_per_m": 1.2, "outer_atoms_move_out_from_slab_middle_A": {"V": -0.3}}, "ground_state": {"method": "r²SCAN", "program": "dft", "energy_above_hull_meV_per_atom": 37, "magnetic_order": "none"}, "notes_on_the_results": {"notes": ["Another cut of this face gives 3.0 J/m², as the mean of its two sides.", "Another cut of this face gives 2.99 J/m², as the mean of its two sides."]}, "run_times": {"this_property": ["The learned potential PET-OMat, first guess at the structure, which DFT may not use (8 atoms): 9 s on 4 vCPUs (AMD EPYC).", "The learned potential PET-OMat, screening and relaxations of candidate slabs, 3 runs (at most 112 atoms): from 52 s (1 face) to 4.2 min (9 faces) on 16 vCPUs (AMD EPYC), summing to 5.9 min.", "r²SCAN relaxation in a fixed cell, 7 runs (cell with vacuum): from 27 s (32 atoms, 36 k-points, 6 steps) to 6.2 min (64 atoms, 24 k-points, 6 steps) on 16 vCPUs, summing to 15 min.", "r²SCAN single point, 10 runs: from 20 s (16 atoms, 1,008 k-points) to 3.7 min (64 atoms, 60 k-points, cell with vacuum) on 16 vCPUs, summing to 13 min.", "r²SCAN single point, 3 runs (8 atoms): from 72 s (2,016 k-points) to 2.8 min (1,944 k-points) on 4 vCPUs (Intel Xeon), summing to 5.8 min.", "Together these used 9.6 vCPU-hours.", "These runs were for 7 cuts of its faces together."]}}